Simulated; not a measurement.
{"formula": "CaMnGe3", "space_group": "P6_3/mmc", "property": "electric field gradients and quadrupole couplings", "method": {"name": "r²SCAN", "program": "dft", "known_error": "In our tests on 74 crystals, none a known magnet or with a U, 83 quadrupole couplings lay typically 10% from the measured ones, but small ones can be far off, and in four salts with nearly degenerate d orbitals Fe's Mössbauer splittings were mostly 1.6 to 3 times too large."}, "notes": ["The gradients are for atoms at rest. Vzz is the tensor's principal value of largest size. A coupling is the size of eQVzz/h, for the isotope's tabulated quadrupole moment Q (Stone, IAEA, INDC(NDS)-0833, 2021).", "The gradients are those of the magnetic state, whose order, uneven filling of the orbitals or slight distortion can give a site a gradient or an asymmetry that the structure's symmetry forbids. Where it makes a site's atoms differ, the largest is given. An NQR line leaves out the hyperfine field of that order, which would split it.", "The remaining notes are on the crystal's structure and ground state.", "r²SCAN can give a metal moments that are too large, or that the real one lacks, and can choose the wrong order."], "caution": "Some of these results are doubtful; see the notes after them.", "structure": {"cell": {"a": 6.088, "c": 5.796}, "sites": [["Ca", "2c", "1/3", "2/3", 0.25], ["Mn", "2a", 0, 0, 0], ["Ge", "6h", 0.8055, 0.611, 0.25]], "relaxed_in": "r²SCAN", "starting_structure": "a calculated one from the Alexandria database"}, "values": {"sites": {"Ca": {"Vzz_1e21_V_per_m2": 0.65, "asymmetry": 0.0, "isotope": "43Ca", "quadrupole_coupling_size_MHz": 0.637, "highest_NQR_line_MHz": 0.137}, "Mn": {"Vzz_1e21_V_per_m2": -2.12, "asymmetry": 0.0, "Vzz_axis": "along c", "isotope": "55Mn", "quadrupole_coupling_size_MHz": 16.9, "highest_NQR_line_MHz": 5.08}, "Ge": {"Vzz_1e21_V_per_m2": 1.77, "asymmetry": 0.05, "isotope": "73Ge", "quadrupole_coupling_size_MHz": 8.38, "highest_NQR_line_MHz": 1.4}}}, "ground_state": {"method": "r²SCAN", "program": "dft", "energy_above_hull_meV_per_atom": 85, "magnetic_order": "ferromagnetic"}, "notes_on_the_results": {"notes": ["By Löwdin's projections, Mn's d orbitals hold 5.80 electrons, and dxy + dx²−y² − (dxz + dyz)/2 − dz² is −0.11, with z along the axis of Vzz. These counts move charge from anions to cations, so they compare only between sites with like neighbours, and to about 0.03 electron. A positive imbalance makes Vzz more positive, but uneven p orbitals, which aren't counted, often outweigh it.", "At Ca and Ge, a coarser mesh of k-points may change the gradient by up to a quarter, or by 0.04 × 10²¹ V/m² where it is small."]}, "run_times": {"this_property": ["r²SCAN single point with electric field gradients, 2 runs (10 atoms, spin-polarised): 33 s (11×11×11 k-mesh) and 59 s (14×14×14 k-mesh) on 16 vCPUs (AMD EPYC).", "r²SCAN single point (10 atoms, 576 k-points, spin-polarised): 73 s on 4 vCPUs (AMD EPYC).", "Together these used 29 vCPU-minutes."]}}